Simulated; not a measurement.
{"step": "the O vacancy + H₂ → 2 H on its cations", "site": "a vacancy of O", "place": "5.0 Å into the amorphous Al₂O₃ from interface 1, amorphous HfO₂ under amorphous Al₂O₃", "stack": "amorphous HfO₂ on amorphous Al₂O₃", "series": ["the reactions of one O vacancy (at O63, a vacancy of O) in a stack of amorphous HfO₂ on amorphous Al₂O₃, by the reagent", "the step the O vacancy + H₂ → 2 H on its cations, at the O vacancy of amorphous Al₂O₃ in a stack of amorphous HfO₂ on amorphous Al₂O₃, by its depth at interface 1, amorphous HfO₂ under amorphous Al₂O₃"], "model": "The clean cell has 250 atoms and is 11.0 × 11.0 Å in the plane. It repeats 12 Å of amorphous HfO₂ and 11 Å of amorphous Al₂O₃, with no vacuum. The periodic stack has 12 Å of amorphous HfO₂ and 11 Å of amorphous Al₂O₃, with two abrupt interfaces and no hydrogen. Both glasses were melted and quenched together, with walls to keep their cations from mixing, on the learned potential NEP89, and then annealed on the learned potential PET-MAD, while a restraint kept the layers from polarising along the normal. This one was chosen from 8 that r²SCAN relaxed, by their energies, gaps, built-in fields and odd coordinations. r²SCAN aged it by keeping whichever of 210 local disturbances lowered it, and relaxed its atoms and its period at a fixed area. It is one model of many possible local structures.", "method": "Plane-wave PAW DFT in our DFT code, with waves that fade out about a cutoff of 510 eV and end at 561, the one k-point (¼, ¼, ¼) and 0.01 eV of Gaussian smearing. A model of springs sketched routes for this step, with its possible partners and the sides from which they meet. PET-MAD and another learned potential followed those, and proposed 3 routes. The meta-GGA r²SCAN took a single point at each one's top, and relaxed the ends of each, with all atoms free in a fixed lattice. It ran a climbing-image nudged elastic band of five inner images on 2 of them, and the one with about the lowest top is given, with a preference for the named bonds and for low ends. The screened hybrid HSE06 then relaxed that route's ends and band again. The values in the double range-separated hybrid HISS are single points on HSE06's structures. The values in r²SCAN+rVV10 and the GGA RPBE are single points on r²SCAN's structures. The periodic images of each stage's fitted dipole are removed by this study's own model of layered dielectrics. Every functional's start, top and end were solved with a search for lower electronic states. This is one step at one site of one model, and another mechanism can be lower. The energies have no vibrations, tunnelling or temperature.", "known_errors": "Against 10 measured activation energies of H₂'s reaction with dangling bonds and of the H's loss, with zero-point terms, HSE06 was 0.35 eV off on average (16% of their size). That missed our marks, but beat predicting no change between like cases. The others' mean misses were: HISS 0.36 eV (17%), r²SCAN 0.39 eV (18%). At the Si and Ge of a channel, its barriers counted from H₂ in the gas were on average 0.33 eV too low (21%), and its energies to free an H atom 0.48 eV too high (18%). Some of the measured barriers count from H₂ dissolved in the oxide, which could move that first error by 0.1 eV (6%) either way. Those are all in Si, SiGe, SiC or SiO₂, and no other material's, passivant's or step's energy was checked. In 162 cases drawn at random, a wider search from another seed found a top over 0.1 eV lower in r²SCAN for 11, by up to 1.05 eV (65% of its barrier). In 124 cases, VASP's r²SCAN barrier on the same structures differed by 0.01 eV on average (0.9%). A site alone was relaxed once from the clean stack's structure, with no search for lower forms. ", "notes": ["In HSE06 and r²SCAN an atom over 5 Å away moves by over 0.4 Å between the ends, so the energies may include a change in the stack itself."], "conventions": "The reaction energy is the end's less the start's. Each is this route's own local minimum, with the reactants or the products side by side, and their lowest form can lie well under it. Atoms keep their numbers in the clean stack, but for added ones and the site's own H, which follow those, and z runs across the layers. Each near atom is given in one periodic image, so a bond may cross the cell's edge. An IAO charge is an atom's charge in our DFT code's intrinsic atomic orbitals.", "bonds_in_HSE06": {"broken": ["Hf12–O117", "O108–Al147", "O115–Al126", "Al128–O241", "H251–H252"], "formed": ["O96–Al152", "O108–Al144", "Al128–H251", "Al128–H252", "Al140–H251", "Al147–O183", "Al160–H252"]}, "barrier_eV": {"HSE06": 0.4, "HISS": 0.32, "r²SCAN": 0.52, "r²SCAN+rVV10": 0.53, "RPBE": 0.79}, "reverse_barrier_eV": {"HSE06": 3.49, "HISS": 3.66, "r²SCAN": 3.68, "r²SCAN+rVV10": 3.63, "RPBE": 3.78}, "reaction_energy_eV": {"HSE06": -3.09, "HISS": -3.35, "r²SCAN": -3.16, "r²SCAN+rVV10": -3.11, "RPBE": -3.0}, "eV over the neutral site alone and H₂ in the gas": {"start": {"HSE06": 2.84, "HISS": 2.85, "r²SCAN": 2.78, "r²SCAN+rVV10": 2.64, "RPBE": 3.4}, "top": {"HSE06": 3.24, "HISS": 3.16, "r²SCAN": 3.3, "r²SCAN+rVV10": 3.17, "RPBE": 4.19}, "end": {"HSE06": -0.25, "HISS": -0.5, "r²SCAN": -0.38, "r²SCAN+rVV10": -0.47, "RPBE": 0.41}}, "agreement_of_the_functionals": {"spread_of_the_barrier": "0.47 eV, or 118% of HSE06's barrier", "all_give_the_reaction_energy_one_sign": true}, "paths": {"HSE06": {"distance_along_it_angstrom": [0.0, 1.35, 2.87, 4.52, 6.14, 7.83, 9.33], "uncorrected_energy_eV": [0.0, 0.21, 0.41, -2.36, -2.92, -3.08, -3.13], "lengths_angstrom": {"Hf12–O117": [2.75, 3.1, 3.3, 3.32, 3.24, 3.21, 3.22], "O96–Al152": [2.34, 2.0, 1.82, 1.82, 2.03, 2.02, 2.01], "O108–Al144": [2.87, 2.85, 2.88, 2.87, 2.84, 2.85, 1.92], "O108–Al147": [1.88, 1.88, 1.88, 1.94, 1.95, 1.92, 2.99], "O115–Al126": [2.12, 1.99, 1.93, 1.97, 2.2, 2.29, 2.57], "Al128–O241": [1.87, 1.89, 1.9, 2.11, 2.02, 2.54, 2.52], "Al128–H251": [2.16, 2.27, 2.51, 3.22, 3.08, 1.81, 1.79], "Al128–H252": [2.25, 2.34, 2.16, 1.67, 1.64, 1.62, 1.68], "Al140–H251": [2.63, 2.6, 2.29, 1.51, 1.53, 1.55, 1.56], "Al147–O183": [3.32, 3.18, 3.16, 3.03, 3.0, 3.02, 1.99], "Al160–H252": [2.53, 2.73, 2.61, 1.7, 1.66, 1.54, 1.54], "H251–H252": [0.75, 0.75, 0.77, 1.87, 1.75, 1.67, 1.71]}}, "r²SCAN": {"distance_along_it_angstrom": [0.0, 1.05, 2.11, 3.38, 4.65, 5.86, 7.06], "uncorrected_energy_eV": [0.0, 0.15, 0.51, -2.26, -2.97, -3.05, -3.2], "lengths_angstrom": {"Hf12–O117": [2.69, 2.97, 3.19, 3.25, 3.22, 3.19, 3.2], "O96–Al152": [2.33, 2.09, 1.93, 1.93, 2.06, 2.03, 2.02], "O108–Al144": [2.81, 2.8, 2.79, 2.78, 2.78, 2.57, 1.93], "O108–Al147": [1.89, 1.89, 1.9, 1.95, 1.95, 2.02, 3.0], "O115–Al126": [2.13, 2.04, 1.95, 2.0, 2.21, 2.34, 2.55], "Al128–O241": [1.87, 1.88, 1.89, 2.09, 2.03, 2.49, 2.52], "Al128–H251": [2.17, 2.26, 2.74, 2.94, 2.54, 1.82, 1.79], "Al128–H252": [2.26, 2.35, 2.24, 1.68, 1.61, 1.62, 1.67], "Al140–H251": [2.62, 2.56, 2.13, 1.49, 1.51, 1.55, 1.56], "Al147–O183": [3.32, 3.2, 3.13, 3.04, 3.05, 2.92, 1.99], "Al160–H252": [2.53, 2.68, 2.6, 1.74, 1.59, 1.54, 1.53], "H251–H252": [0.75, 0.75, 0.78, 1.6, 1.6, 1.68, 1.71]}}}, "hydrogen's_vibrations_in_r²SCAN": {"moving_atoms_with_all_others_held": ["H251", "H252"], "harmonic_modes_per_cm": {"start": [340, 506, 527, 586, 740, 4227], "top": [38, 370, 470, 516, 671, 3627], "end": [740, 910, 945, 1226, 2113, 2454], "H₂ in the gas": [4437]}, "note": "The top's unstable mode needs atoms that are held here, so it isn't among these, and the top's zero-point term keeps a mode too many.", "zero_point_energy_to_add_eV": {"barrier": {"H": -0.077, "D": -0.054}, "top_over_H₂_in_the_gas": {"H": 0.08, "D": 0.05}, "reverse_barrier": {"H": -0.167, "D": -0.118}, "reaction_energy": {"H": 0.091, "D": 0.064}}}, "rates": {"about": "Estimates as (kT/h) exp(−barrier/kT), with any zero-point term above, and with no entropy or tunnelling. They are for atoms that already lie as at that end, so the supply of a reactant isn't in them. A barrier under 0.15 eV has none, nor has a path with no top between its ends, or an end that is held or that lies over a dip. The isotope ratio is from the harmonic partition functions of the modes above. An error of 0.1 eV is a factor of 18 at 125 °C, and of 6 at 400 °C.", "forward at 125 °C": {"log10_per_second": {"HSE06": 8.8, "HISS": 9.8, "r²SCAN": 7.3, "r²SCAN+rVV10": 7.2, "RPBE": 3.9}, "spread_in_decades": 5.9, "rate_over_that_with_D_for_every_moving_H": 1.5}, "forward at 400 °C": {"log10_per_second": {"HSE06": 10.7, "HISS": 11.3, "r²SCAN": 9.8, "r²SCAN+rVV10": 9.8, "RPBE": 7.8}, "spread_in_decades": 3.5, "rate_over_that_with_D_for_every_moving_H": 1.3}, "reverse at 125 °C": {"log10_per_second": {"HSE06": -29.1, "HISS": -31.3, "r²SCAN": -31.5, "r²SCAN+rVV10": -30.9, "RPBE": -32.8}, "spread_in_decades": 3.7, "rate_over_that_with_D_for_every_moving_H": 2.1}, "reverse at 400 °C": {"log10_per_second": {"HSE06": -11.7, "HISS": -13.0, "r²SCAN": -13.2, "r²SCAN+rVV10": -12.8, "RPBE": -13.9}, "spread_in_decades": 2.2, "rate_over_that_with_D_for_every_moving_H": 1.3}}, "electrons_in_HSE06": {"gap of amorphous HfO₂, eV": 5.55, "start": {"iao_charges": {"H251": 0.1, "H252": 0.02, "Al140": 0.76, "Al160": 1.32, "Al128": 1.29}, "localised orbitals over the valence edge of amorphous HfO₂": [{"eV": 3.39, "spin": "both", "filling": 1.0, "largest_shares": {"Al140": 0.37, "Hf22": 0.1, "Al168": 0.06, "O244": 0.06}}]}, "top": {"iao_charges": {"H251": 0.09, "H252": -0.01, "Al140": 0.6, "Al160": 1.32, "Al128": 1.29}, "localised orbitals over the valence edge of amorphous HfO₂": [{"eV": 3.29, "spin": "both", "filling": 1.0, "largest_shares": {"Al140": 0.51}}, {"eV": 5.61, "spin": "both", "filling": 0.0, "largest_shares": {"Al140": 0.09, "H251": 0.08, "H252": 0.08, "Hf7": 0.04}}]}, "end": {"iao_charges": {"H251": -0.29, "H252": -0.28, "Al140": 1.27, "Al160": 1.2, "Al128": 1.21}, "localised orbitals over the valence edge of amorphous HfO₂": [{"eV": 0.28, "spin": "both", "filling": 1.0, "largest_shares": {"H251": 0.26, "H252": 0.17, "O55": 0.1, "O116": 0.05}}]}}, "ends_in_HSE06": {"start": [{"atom": "H251", "bonds_angstrom": {"H252": 0.753}}, {"atom": "H252", "bonds_angstrom": {"H251": 0.753}}, {"atom": "Al140", "bonds_angstrom": {"O116": 1.789, "O228": 1.802, "O78": 1.974}, "bond_angles_degrees": [93.8, 96.0, 126.1]}, {"atom": "Al160", "bonds_angstrom": {"O183": 1.735, "O45": 1.762, "O223": 1.771, "O200": 1.8}, "bond_angles_degrees": [86.8, 88.5, 103.0, 103.4, 128.1, 155.2]}, {"atom": "Al128", "bonds_angstrom": {"O176": 1.778, "O55": 1.786, "O240": 1.826, "O241": 1.868}, "bond_angles_degrees": [82.8, 89.8, 102.3, 102.9, 108.8, 148.3]}], "end": [{"atom": "H251", "bonds_angstrom": {"Al140": 1.562, "Al128": 1.791}, "bond_angles_degrees": [141.3]}, {"atom": "H252", "bonds_angstrom": {"Al160": 1.536, "Al128": 1.681}, "bond_angles_degrees": [134.3]}, {"atom": "Al140", "bonds_angstrom": {"H251": 1.562, "O228": 1.709, "O116": 1.722, "O78": 1.828}, "bond_angles_degrees": [98.5, 102.4, 102.9, 104.4, 104.9, 137.5]}, {"atom": "Al160", "bonds_angstrom": {"H252": 1.536, "O223": 1.787, "O45": 1.801, "O200": 1.824, "O183": 1.913}}, {"atom": "Al128", "bonds_angstrom": {"H252": 1.681, "H251": 1.791, "O55": 1.823, "O176": 1.847, "O240": 1.9, "O195": 2.144}}]}, "near_atoms_in_HSE06_angstrom": {"start": {"H252": [-0.17, -0.23, 0.0], "H251": [0.3, -0.18, -0.59], "Al128": [1.9, -0.53, 0.82], "O195": [1.34, 1.8, 0.9], "O119": [-1.61, 1.85, 0.08], "Al160": [-1.25, -0.29, 2.29], "Al153": [-0.39, 2.33, 1.24], "O176": [2.51, 0.0, -0.76], "O240": [1.34, -2.26, 0.69], "O183": [-1.31, -1.8, 1.44], "Al140": [-1.05, -1.16, -2.62], "O191": [0.78, 2.03, -1.83], "O228": [0.65, -0.61, -2.81], "O45": [-0.62, 1.31, 2.66], "Al165": [-0.36, -2.88, 0.44], "O55": [1.59, -0.14, 2.54], "O78": [-0.67, -2.56, -1.28], "Al133": [2.25, 2.05, -0.7], "O223": [-2.85, 0.04, 1.61], "Al152": [-1.05, 2.03, -1.61], "O116": [-1.68, 0.48, -2.28], "Al138": [-3.31, -1.77, 1.27], "O241": [3.66, -0.73, 1.43], "O200": [-0.84, -0.79, 3.97], "Al163": [4.36, 0.04, -0.13], "Al171": [2.88, -1.35, 3.08], "Al168": [-0.26, -3.7, -2.58], "O96": [-0.77, 4.31, -1.18], "Al129": [-0.28, 0.94, 4.55], "Al131": [0.67, -0.41, -4.61], "O115": [-0.5, -4.53, 0.97], "Al147": [-2.23, -1.96, 4.62], "Al126": [0.76, 5.14, 2.05], "O117": [-2.28, -4.0, -5.43], "O108": [-2.71, -2.07, 6.44], "Hf12": [-1.65, 4.84, -7.01], "Al144": [-5.0, -3.76, 6.79]}, "top, those over 0.1 Å from the start": {"H252": [0.0, 0.0, 0.0], "H251": [-0.25, -0.61, -0.39], "O119": [-1.55, 1.85, -0.06], "O240": [1.37, -2.22, 0.86], "O183": [-1.33, -1.84, 1.59], "Al140": [-1.1, -0.5, -2.51], "O191": [0.91, 2.13, -1.84], "Al165": [-0.32, -2.94, 0.69], "O78": [-0.55, -2.93, -0.98], "Al152": [-1.08, 2.5, -1.68], "O116": [-1.41, 1.3, -2.97], "Al168": [-0.15, -3.81, -2.36], "O96": [-0.69, 4.26, -1.44], "Al131": [0.85, -0.49, -4.64], "O115": [-0.52, -4.56, 1.34], "O117": [-2.16, -3.64, -5.33], "Hf12": [-1.67, 4.59, -7.06]}, "end, those over 0.1 Å from the start": {"H252": [-0.22, -0.46, 0.98], "H251": [0.27, 0.08, -0.57], "Al128": [1.43, -0.33, 0.73], "O119": [-1.64, 2.04, 0.12], "Al160": [-1.15, -0.2, 2.18], "O240": [1.22, -2.22, 0.76], "O183": [-1.62, -2.05, 2.0], "Al140": [-0.55, -0.58, -1.72], "O191": [0.81, 2.14, -1.85], "O228": [0.68, -0.63, -2.91], "O45": [-0.66, 1.45, 2.72], "Al165": [-0.51, -2.73, 0.66], "O55": [1.7, -0.05, 2.51], "O78": [-0.73, -2.31, -1.16], "O223": [-2.76, 0.0, 1.42], "Al152": [-1.06, 2.32, -1.55], "O116": [-1.58, 0.71, -2.22], "Al138": [-3.42, -1.79, 1.28], "O241": [3.79, -0.78, 1.5], "O200": [-0.64, -0.72, 3.85], "Al163": [4.3, -0.02, -0.04], "Al168": [-0.31, -3.64, -2.31], "O115": [-0.68, -4.41, 0.76], "Al147": [-2.03, -2.01, 3.94], "Al126": [0.87, 5.07, 2.13], "O117": [-2.21, -3.67, -5.26], "O108": [-3.1, -2.35, 6.72], "Hf12": [-1.65, 4.76, -7.12], "Al144": [-4.57, -3.58, 6.78]}}, "other_routes_in_r²SCAN": ["Its top lies 2.95 eV under the given one's, and in it H251–H252 doesn't change as named."], "run_times": ["r²SCAN relaxation in our DFT code (250 atoms): 68 s on 16 vCPUs (AMD EPYC).", "r²SCAN single point with a search for lower states in our DFT code (250 atoms): 233 s on 16 vCPUs (AMD EPYC).", "sketches of the reaction's routes from a model of springs: 4 s on 2 vCPUs (AMD EPYC).", "searches for saddles and their ends with a learned potential, and not DFT (251 atoms): 31 s on one shared H100.", "r²SCAN single point in our DFT code, 3 runs (251 atoms): 91 to 107 s each on 16 vCPUs (AMD EPYC 9R45, Intel Xeon Platinum 8488C).", "r²SCAN relaxation of a reaction's end in our DFT code, 3 runs (251 atoms): 106 to 243 s each on 16 vCPUs (AMD EPYC, Intel Xeon).", "r²SCAN relaxation of a reaction's end in our DFT code, 4 runs (249 to 251 atoms): 11 to 24 s each on one H100.", "search of the reaction's routes with the learned potential PET-MAD (251 atoms): 1,095 s on 16 vCPUs (AMD EPYC).", "r²SCAN elastic band in our DFT code, 2 runs (251 atoms): 38 to 86 s each on one H100.", "r²SCAN single point with a search for lower states in our DFT code, 5 runs (249 to 251 atoms): 16 to 59 s each on one H100.", "HSE06 relaxation in our DFT code (250 atoms): 497 s on 16 vCPUs (AMD EPYC).", "HSE06 single point with a search for lower states in our DFT code (250 atoms): 50 s on one H200.", "HSE06 relaxation of a reaction's end in our DFT code, 3 runs (249 to 251 atoms): 22 to 28 s each on one H100.", "HSE06 elastic band in our DFT code (251 atoms): 266 s on one H100.", "HSE06 single point with a search for lower states in our DFT code, 5 runs (249 to 251 atoms): 49 to 76 s each on one H100.", "HISS single point with a search for lower states in our DFT code, 5 runs (249 to 251 atoms): 73 to 130 s each on one H100.", "HISS single point with a search for lower states in our DFT code (250 atoms): 88 s on one H200.", "RPBE single point with a search for lower states in our DFT code, 5 runs (249 to 251 atoms): 11 to 21 s each on one H100.", "RPBE single point with a search for lower states in our DFT code (250 atoms): 129 s on 16 vCPUs (AMD EPYC).", "r²SCAN+rVV10 single point with a search for lower states in our DFT code, 5 runs (249 to 251 atoms): 14 to 48 s each on one H100.", "r²SCAN+rVV10 single point with a search for lower states in our DFT code (250 atoms): 223 s on 16 vCPUs (AMD EPYC).", "r²SCAN displacements of hydrogen in our DFT code, 3 runs (251 atoms): 563 to 709 s each on 16 vCPUs (AMD EPYC 9755, Intel Xeon)."]}